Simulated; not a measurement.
{"title": "The residual resistivity of NiSi (MnP type) with Ir on sites of Ni, 3.1 for each 100 of all its sites, which is 6% of its Ni sites", "composition, at.%": {"Ni": 46.9, "Si": 50.0, "Ir": 3.1}, "the perfect crystal": "NiSi (MnP type), Pnma (62)", "series": ["The residual resistivity of NiSi (MnP type) with Ir on sites of Ni", "The residual resistivity of NiSi (MnP type) with defects, about 3 for each 100 of all the crystal's sites", "The residual resistivity of silicides with Ir on sites of the other element, about 3 for each 100 of all the crystal's sites"], "method": "The Kubo–Greenwood formula, summed by our own script on the levels and velocities of plane-wave PAW DFT in VASP 6.6.1, in r²SCAN, PBEsol and LDA, all on structures that PBEsol relaxed at 400 eV on 2×2×2 k-points. Each method has one self-consistent run on each cell, on 8 other inequivalent k-points, at 400 eV, with a Gaussian smearing of 0.1 eV and the PBE PAW datasets Si, Ni and Ir. These cells have no spin, since PBEsol, begun with parallel moments, had kept none over 0.15 μB by the end of its relaxation, though its iterations can lose weak ones. A periodic cell conducts perfectly by itself, so each one's conductivity, as a mean over directions, was summed with an added scattering rate η of 0.1 to 0.5 eV (a Lorentzian's half width), and fitted to 1/(ρ + aη) + cη. The result is the cells' mean ρ, and the extrapolation is our own. The atoms are at rest, so it leaves out phonons, as well as grain boundaries, surfaces, spin–orbit coupling and localisation beyond the cell.", "structures found by": "Three supercells of different shapes each had 96 Ni and 96 Si sites. In each, 6 random Ni atoms were replaced by Ir. Each cell was shaken and relaxed on the learned potential PET-MAD, and PBEsol then relaxed its atoms and its cell. The disorder is frozen in, and wasn't annealed. We didn't calculate whether the crystal would hold so much, or would hold it in this form, so a real film may instead have other defects, clusters or a second phase.", "our tests": "We compared about 680 of our results with about 3 defects for each 100 sites, in PBEsol, with the dilute limit by another method and program, which they needn't match exactly. In hosts with ample carriers, about 530 defects with no spin gave a median of 0.99 times that limit, with four fifths between 0.78 and 1.22 times, and all between 0.3 and 2.5. Another 70 weak scatterers, whose limit is under 5 µΩ·cm, gave 0.8 to 2.3 times, and 34 that were run with spin 0.2 to 1.9. In semimetals and other hosts with few carriers, 46 gave 0.1 to 3.3 times. That leaves out the cases that we call unresolved and ten whose guests lay in another place, and no larger amount was compared. The functionals share these errors, so their spread is no bound on them.", "lab check": "This method narrowly passed its lab check on crystals. r²SCAN (or PBEsol, for three with moments) was off by a factor of 1.32 on average, where our limit for passing is 1.35, against the measured residual resistivities of 21 crystals with 2 to 26% of vacancies or solutes. It gave 0.6 to 1.3 times the measured value, but 3.5 times for one nitride whose perfect crystal is unstable. It put in the right order all ten pairs that differ only in amount, and whose measured values differ by over 20%. None had interstitials or exchanged atoms, and none was of NiAl, TiN, Ru, Mo, Rh or Ir.", "doubts": ["Some of these results are doubtful; see the notes after them."], "results": {"r²SCAN": {"the residual resistivity, in µΩ·cm": 16.6, "the same from each cell alone, µΩ·cm": [21.8, 12.1, 15.8], "the same from η of 0.2 to 0.6 eV, µΩ·cm": 19.3, "the same for the perfect crystal, which should give zero, µΩ·cm": 0.9, "states at the Fermi level, per eV and atom": 0.26, "the perfect crystal's states there": 0.26}, "PBEsol": {"the residual resistivity, in µΩ·cm": 16.4, "the same from each cell alone, µΩ·cm": [21.2, 12.2, 16.0], "the same from η of 0.2 to 0.6 eV, µΩ·cm": 19.3, "the same for the perfect crystal, which should give zero, µΩ·cm": 1.0, "states at the Fermi level, per eV and atom": 0.27, "the perfect crystal's states there": 0.27}, "LDA": {"the residual resistivity, in µΩ·cm": 16.4, "the same from each cell alone, µΩ·cm": [21.1, 12.2, 16.0], "the same from η of 0.2 to 0.6 eV, µΩ·cm": 19.3, "the same for the perfect crystal, which should give zero, µΩ·cm": 0.9, "states at the Fermi level, per eV and atom": 0.27, "the perfect crystal's states there": 0.27}}, "the methods' range, as % of their mean": 1, "the resistivity over the number of defects for each 100 of all the sites, µΩ·cm": {"r²SCAN": 5.3, "PBEsol": 5.2, "LDA": 5.2}, "each element's rough share of the states at the Fermi level within the atoms' spheres, in r²SCAN, %": {"Ni": 77, "Si": 19, "Ir": 5}, "the relaxed cells, in PBEsol": {"density, g/cm³": 6.58, "the perfect crystal's density, g/cm³": 6.09, "swelling over the perfect crystal with as many sites, % by volume (unsure by 0.5 points or more)": 1.4, "the largest principal strain of any cell against the perfect crystal, at equal volumes, % (unsure by up to 2 points)": 0.8, "rms move of the atoms from their sites, Å": 0.04, "shortest and typical distance from an atom of the first element to the nearest of the second, Å": {"Ir–Ir": [2.77, 4.14], "Ir–Ni": [2.65, 2.69], "Ir–Si": [2.32, 2.34], "Ni–Ni": [2.61, 2.66], "Ni–Si": [2.2, 2.27], "Si–Si": [2.58, 2.64]}}, "the first cell": {"vectors, Å": [[-0.002, 6.602, -11.265], [-10.338, -6.602, -5.634], [-10.337, 6.602, 5.631]], "atoms, Å": [["Si", -14.57, 0.83, -5.16], ["Si", -13.85, 2.48, -2.35], ["Si", -11.27, 2.48, -0.47], ["Si", -11.99, 0.82, -3.28], ["Si", -14.56, 0.82, 0.43], ["Si", -13.82, 9.05, -8.04], ["Si", -11.29, 9.08, -6.09], ["Si", -11.98, 7.42, -8.93], ["Si", -14.56, 4.12, -10.82], ["Si", -13.84, 5.77, -8.01], ["Si", -11.3, 5.78, -6.09], ["Si", -12.01, 4.13, -8.9], ["Si", -14.54, 4.11, -5.15], ["Si", -13.83, 5.77, -2.34], ["Si", -11.26, 5.78, -0.46], ["Si", -11.99, 4.12, -3.26], ["Si", -14.57, 4.12, 0.46], ["Si", -3.47, -0.8, -2.39], ["Si", -11.29, 12.38, -6.12], ["Si", -11.98, 4.12, 2.33], ["Si", -14.53, 7.42, -5.16], ["Si", -3.51, 2.47, -7.97], ["Si", -11.28, 9.07, -0.45], ["Si", -11.99, 7.44, -3.26], ["Si", -9.43, -2.48, -5.19], ["Si", -8.71, -0.81, -2.39], ["Si", -6.09, 5.82, -11.67], ["Si", -6.87, -2.48, -3.33], ["Si", -9.48, 0.81, -10.78], ["Si", -8.71, 2.49, -7.9], ["Si", -6.06, 2.48, -6.15], ["Si", -6.82, 0.77, -8.84], ["Si", -9.45, 0.81, -5.19], ["Si", -8.7, 2.48, -2.29], ["Si", -6.11, 2.47, -0.48], ["Si", -6.82, 0.77, -3.24], ["Si", -9.41, 0.81, 0.46], ["Si", -8.7, 9.13, -8.04], ["Si", -6.07, 9.09, -6.07], ["Si", -6.81, 7.43, -8.96], ["Si", -9.45, 4.14, -10.86], ["Si", -8.72, 5.73, -8.05], ["Si", -6.06, 5.78, -6.03], ["Si", -6.79, 4.2, -8.84], ["Si", -9.45, 4.16, -5.19], ["Si", -8.7, 5.78, -2.35], ["Si", -6.08, 5.78, -0.44], ["Si", -6.8, 4.18, -3.21], ["Si", -9.41, 4.14, 0.46], ["Si", -8.69, 5.77, 3.27], ["Si", -16.42, 5.77, -11.77], ["Si", -6.82, 4.12, 2.35], ["Si", -9.46, 7.43, -5.13], ["Si", -8.68, 9.04, -2.38], ["Si", -16.43, 2.47, -6.07], ["Si", -6.81, 7.44, -3.26], ["Si", -9.4, 7.44, 0.46], ["Si", -19.02, 2.47, -2.35], ["Si", -16.44, 2.48, -0.48], ["Si", -17.16, 0.82, -3.27], ["Si", -9.42, 10.71, -5.2], ["Si", -19.08, 5.75, -8.16], ["Si", -16.35, 5.77, -6.01], ["Si", -17.12, 4.14, -8.96], ["Si", -4.22, 0.82, -5.18], ["Si", -3.52, 2.48, -2.35], ["Si", -11.28, -4.13, -6.1], ["Si", -1.65, 0.83, -3.28], ["Si", -4.22, 0.83, 0.45], ["Si", -13.86, 2.47, -13.64], ["Si", -11.3, 2.48, -11.73], ["Si", -12.0, 0.84, -14.55], ["Si", -4.2, 4.13, -10.75], ["Si", -3.49, 5.79, -7.99], ["Si", -11.31, -0.82, -11.72], ["Si", -1.67, 4.13, -8.9], ["Si", -4.21, 4.13, -5.15], ["Si", -13.85, -0.82, -7.97], ["Si", -11.29, -0.83, -6.11], ["Si", -12.01, -2.48, -8.9], ["Si", -14.57, -2.47, -5.17], ["Si", -13.85, -0.83, -2.36], ["Si", -11.28, 5.77, -11.74], ["Si", -12.0, -2.49, -3.29], ["Si", -14.55, 0.83, -10.8], ["Si", -13.86, 2.48, -7.99], ["Si", -11.29, 2.48, -6.09], ["Si", -12.01, 0.84, -8.9], ["Si", -9.41, -5.78, -5.19], ["Si", -8.69, 2.5, -13.65], ["Si", -6.05, 2.41, -11.72], ["Si", -17.14, 7.41, -9.0], ["Si", -9.46, -2.47, -10.75], ["Si", -8.71, -0.83, -7.98], ["Si", -6.1, -0.83, -6.08], ["Si", -17.15, 4.12, -3.25], ["Ni", -15.46, 0.83, -1.77], ["Ni", -12.95, 2.47, -4.56], ["Ni", -10.41, 2.48, -3.87], ["Ni", -12.87, 0.82, -1.08], ["Ni", -15.42, 7.38, -7.42], ["Ni", -12.95, 2.47, 1.04], ["Ni", -10.38, 2.48, 1.73], ["Ni", -12.87, 7.43, -6.71], ["Ni", -15.43, 4.13, -7.39], ["Ni", -12.97, 5.77, -10.22], ["Ni", -10.4, 5.76, -9.53], ["Ni", -12.89, 4.13, -6.69], ["Ni", -15.46, 4.13, -1.76], ["Ni", -12.95, 5.78, -4.55], ["Ni", -10.4, 5.77, -3.86], ["Ni", -12.87, 4.12, -1.05], ["Ni", -12.94, 5.78, 1.05], ["Ni", -10.37, 5.79, 1.75], ["Ni", -12.85, 10.72, -6.71], ["Ni", -5.1, 0.8, -7.38], ["Ni", -12.97, 9.08, -4.56], ["Ni", -10.39, 9.09, -3.87], ["Ni", -12.86, 7.43, -1.05], ["Ni", -10.31, 4.12, -13.05], ["Ni", -7.82, -0.84, -4.59], ["Ni", -5.2, -0.8, -3.91], ["Ni", -7.75, 4.2, -12.37], ["Ni", -10.32, 0.83, -7.38], ["Ni", -5.17, 2.46, -9.48], ["Ni", -7.72, 0.78, -6.68], ["Ni", -10.3, 0.82, -1.75], ["Ni", -5.18, 2.47, -3.88], ["Ni", -7.72, 0.79, -1.05], ["Ni", -10.33, 7.42, -7.39], ["Ni", -7.8, 2.48, 1.04], ["Ni", -5.21, 2.47, 1.74], ["Ni", -10.32, 4.14, -7.38], ["Ni", -7.81, 5.77, -10.22], ["Ni", -5.2, 5.79, -9.49], ["Ni", -7.71, 4.18, -6.68], ["Ni", -10.29, 4.13, -1.75], ["Ni", -7.8, 5.77, -4.53], ["Ni", -5.19, 5.79, -3.85], ["Ni", -7.71, 4.16, -1.03], ["Ni", -10.31, 10.72, -7.4], ["Ni", -7.79, 5.78, 1.07], ["Ni", -15.55, -0.82, -3.87], ["Ni", -7.71, 10.74, -6.71], ["Ni", -10.29, 7.44, -1.74], ["Ni", -7.79, 9.1, -4.56], ["Ni", -15.54, 2.48, -9.51], ["Ni", -7.7, 7.39, -1.04], ["Ni", -10.29, 7.43, 3.87], ["Ni", -18.13, 2.46, -4.54], ["Ni", -15.54, 2.48, -3.87], ["Ni", -18.05, 0.81, -1.08], ["Ni", -10.34, 10.73, -1.75], ["Ni", -18.13, 5.76, -10.29], ["Ni", -15.53, 5.77, -9.55], ["Ni", -5.12, 0.83, -1.75], ["Ni", -2.64, 2.47, -4.57], ["Ni", -10.39, -4.13, -9.5], ["Ni", -2.54, 0.83, -1.07], ["Ni", -5.1, 7.42, -7.4], ["Ni", -12.97, -4.13, -4.59], ["Ni", -10.38, -4.13, -3.9], ["Ni", -12.88, 0.84, -12.33], ["Ni", -5.1, 4.16, -7.37], ["Ni", -2.62, 5.79, -10.2], ["Ni", -10.43, -0.83, -15.2], ["Ni", -2.53, 4.12, -6.69], ["Ni", -5.11, 4.13, -1.74], ["Ni", -12.97, -0.82, -10.18], ["Ni", -10.42, -0.82, -9.49], ["Ni", -12.89, -2.48, -6.69], ["Ni", -15.46, 4.11, -13.04], ["Ni", -12.97, -0.83, -4.57], ["Ni", -10.4, -0.83, -3.89], ["Ni", -12.89, 4.12, -12.35], ["Ni", -15.47, 0.84, -7.37], ["Ni", -12.96, 2.49, -10.2], ["Ni", -10.42, 2.49, -9.49], ["Ni", -12.89, 0.84, -6.69], ["Ni", -10.34, 0.82, -13.03], ["Ni", -7.81, -4.13, -4.61], ["Ni", -15.55, 2.44, 1.7], ["Ni", -10.31, -2.48, -7.39], ["Ni", -7.8, -0.85, -10.13], ["Ni", -15.52, 5.77, -3.85], ["Ni", -7.72, -2.47, -6.69], ["Ir", -5.13, 4.13, -13.02], ["Ir", -7.78, 2.52, -10.14], ["Ir", -7.78, 2.49, -4.55], ["Ir", -7.73, 7.42, -6.71], ["Ir", -18.06, 4.18, -6.7], ["Ir", -7.73, 0.73, -12.38]]}, "notes_on_the_results": {"doubts": ["In r²SCAN, PBEsol and LDA the cells differ so much that the value is over 15% unsure."]}, "run_times": ["relaxations with the learned potential PET-MAD, and not DFT, 4 runs (192 atoms): 35 to 1,911 s each on 4 vCPUs (AMD EPYC).", "PBEsol test for moments, in VASP, 4 runs (192 atoms): 892 to 2,918 s each on 32 vCPUs (AMD EPYC).", "PBEsol relaxation, in VASP, 5 runs (192 atoms): 517 to 4,597 s each on 32 vCPUs (AMD EPYC, Intel Xeon).", "r²SCAN single point with optical matrix elements, in VASP, 6 runs (192 atoms): 1,381 to 2,344 s each on 32 vCPUs (AMD EPYC, Intel Xeon).", "PBEsol single point with optical matrix elements, in VASP, 6 runs (192 atoms): 1,241 to 1,936 s each on 32 vCPUs (AMD EPYC, Intel Xeon).", "LDA single point with optical matrix elements, in VASP, 6 runs (192 atoms): 884 to 1,938 s each on 32 vCPUs (AMD EPYC, Intel Xeon)."]}